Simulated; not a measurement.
{"formula": "C20H26N10O14", "space_group": "P-1", "property": "spin–orbit splittings at the band edges", "method": {"name": "r²SCAN with spin–orbit coupling", "program": "dft", "known_error": "In our tests on 11 semiconductors with no atom heavier than tellurium, r²SCAN's split-off energies were typically 5% under the measured ones (in Carrier and Wei, arXiv:cond-mat/0403409), while its gaps are usually too narrow, and its spin splittings have had only one test against measurement (Sakano et al., arXiv:1205.3005)."}, "notes": ["The bands, and so the gap, were made self-consistent with spin–orbit coupling, with no atom moved.", "The crystal has an inversion, which with time reversal keeps every level twofold, so no band's spins are split.", "Coordinates of k are in the reciprocal axes of the conventional cell.", "The remaining notes are on the crystal's structure and ground state.", "In a crystal of molecules, the gap in r²SCAN+rVV10 was typically 35 to 45% narrower than by G₀W₀ in our tests."], "structure": {"cell": {"a": 7.324, "b": 8.061, "c": 11.138, "alpha": 99.53, "beta": 96.99, "gamma": 108.53}, "sites": [["C", "2i", 0.0385, 0.3356, 0.4632], ["C", "2i", 0.148, 0.4694, 0.8618], ["C", "2i", 0.149, 0.3058, 0.9009], ["C", "2i", 0.1989, 0.5165, 0.4866], ["C", "2i", 0.2272, 0.2996, 0.0177], ["C", "2i", 0.2537, 0.6292, 0.9583], ["C", "2i", 0.3226, 0.4604, 0.1043], ["C", "2i", 0.3353, 0.6241, 0.0749], ["C", "2i", 0.3377, 0.0604, 0.4851], ["C", "2i", 0.397, 0.9666, 0.3751], ["H", "2i", 0.0342, 0.2831, 0.5475], ["H", "2i", 0.0614, 0.2413, 0.3893], ["H", "2i", 0.1583, 0.6156, 0.6622], ["H", "2i", 0.2111, 0.5654, 0.4015], ["H", "2i", 0.1798, 0.0307, 0.4676], ["H", "2i", 0.2636, 0.7834, 0.5875], ["H", "2i", 0.2207, 0.1725, 0.0402], ["H", "2i", 0.3384, 0.5073, 0.5256], ["H", "2i", 0.3138, 0.8218, 0.3547], ["H", "2i", 0.349, 0.0622, 0.6685], ["H", "2i", 0.3643, 0.018, 0.2934], ["H", "2i", 0.4111, 0.7481, 0.1422], ["H", "2i", 0.4099, 0.206, 0.4986], ["O", "2i", 0.0108, 0.9998, 0.1525], ["O", "2i", 0.057, 0.4696, 0.76], ["O", "2i", 0.0874, 0.1364, 0.7029], ["O", "2i", 0.2777, 0.8279, 0.8286], ["O", "2i", 0.3061, 0.9281, 0.0253], ["O", "2i", 0.404, 0.3134, 0.251], ["O", "2i", 0.51, 0.6041, 0.2963], ["N", "2i", 0.0675, 0.136, 0.8113], ["N", "2i", 0.1563, 0.6503, 0.5767], ["N", "2i", 0.2792, 0.8064, 0.9353], ["N", "2i", 0.3914, 0.998, 0.5965], ["N", "2i", 0.4172, 0.4585, 0.2244]], "relaxed_in": "r²SCAN+rVV10", "starting_structure": "a measured one from the Crystallography Open Database"}, "values": {"r²SCAN_gap_without_the_coupling_eV": 2.19, "r²SCAN_gap_with_the_coupling_eV": 2.19, "valence_top_at": "zone-boundary point k = (0.5, 0, 0)", "conduction_bottom_at": "zone-boundary point k = (0, 0, 0.5)", "valence_spin_splitting_meV": 0, "valence_spin_splitting_coefficient_α_eV_Å": 0, "conduction_spin_splitting_meV": 0, "conduction_spin_splitting_coefficient_α_eV_Å": 0}, "ground_state": {"method": "r²SCAN+rVV10", "program": "dft", "energy_above_hull_meV_per_atom": 465, "magnetic_order": "none"}, "notes_on_the_results": {"notes": ["Without the coupling, the valence edge at the zone-boundary point k = (0.5, 0, 0) has three levels within 294 meV. With it, the second pair of levels there lies 283 meV lower than the first, and the third 295 meV lower. The closest fit to one threefold level has a split-off energy of under 1 meV. That doesn't count as a value, since unrelated levels can fit so small an energy by chance.", "Without the coupling, the conduction edge isn't a threefold level that lies clear of the other bands, so it gets no split-off energy.", "The remaining notes are on the crystal's structure and ground state.", "Its volume ends 7% smaller than in the measured structure from which it began. The calculation leaves out thermal and zero-point expansion."]}, "run_times": {"this_property": ["r²SCAN single point, 2 runs (70 atoms): 18 s (18 k-points) and 44 s (75 k-points) on 16 vCPUs (Intel Xeon).", "r²SCAN single point with band energies, 2 runs (70 atoms, 18 k-points): 33 s (bands at 40 k-points) and 47 s (bands at 89 k-points) on 16 vCPUs (Intel Xeon).", "r²SCAN+SOC single point with band energies (70 atoms, 18 k-points, with a search for the band edges over many further k-points): 45 s on 16 vCPUs (Intel Xeon).", "Together these used 50 vCPU-minutes."]}}